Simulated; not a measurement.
{"formula": "LaBi", "space_group": "Fm-3m", "property": "relaxed structure and formation energy", "method": {"name": "r²SCAN+rVV10", "program": "dft", "known_error": "On compounds with a large volume per atom in our tests, it missed measured formation enthalpies by 0.06 eV per atom and volumes by 1.7% on average."}, "notes": ["A learned potential took the relaxation's first steps, and DFT finished it. No distortion of lower symmetry was looked for, except any that an order of spins or orbitals brings, so the crystal may be unstable against one.", "The values with spin–orbit coupling rest on a further run, with no atom moved. All the others leave it out.", "The hull is built from a list of measured and predicted phases of these elements, in the same method. Most of those were relaxed by a learned potential and then loosely by DFT, which in a few left the potential's cell as it was.", "Without spin–orbit coupling, which lowers free atoms of Tl, Pb, Bi and Po, the cohesive energy is too high.", "The states at the Fermi level are averaged over about 0.1 eV.", "The formation energy is relative to double hcp La and rhombohedral Bi.", "Our list of phases has no other structure of this formula, so none was compared."], "values": {"formation_energy_eV_per_atom": -1.305, "energy_above_hull_meV_per_atom": 0, "cohesive_energy_eV_per_atom": 4.69, "band_gap_eV": 0.0, "states_at_fermi_level_per_eV_per_atom": 0.08, "unenhanced_sommerfeld_coefficient_mJ_per_K2_per_mol_of_atoms": 0.18, "density_g_per_cm3": 7.94, "volume_Å3_per_atom": 36.36, "magnetic_order": "none", "formation_energy_with_spin_orbit_eV_per_atom": -1.297, "band_gap_with_spin_orbit_eV": 0.0, "states_at_fermi_level_with_spin_orbit_per_eV_per_atom": 0.15, "dimensions_of_bonding": 3, "is_polar": false, "nearest_neighbours_Å": {"La–Bi": 3.31}, "neighbours": {"La": "6 Bi at 3.31 Å [octahedron]", "Bi": "6 La at 3.31 Å [octahedron]"}, "lowest_mixture_of_other_formulas": [{"formula": "La4Bi3", "space_group": "I-43d", "share_of_atoms": 0.7, "formation_energy_eV_per_atom": -1.128, "structure_is_from": "the Materials Project"}, {"formula": "LaBi2", "space_group": "C2/m", "share_of_atoms": 0.3, "formation_energy_eV_per_atom": -0.887, "structure_is_from": "our own calculations"}], "energy_above_that_mixture_meV_per_atom": -249}, "measured": ["The measured topological class is that of a strong topological insulator, in a compensated semimetal, at 1 K, by angle-resolved photoemission, on a single crystal (Nayak et al., arXiv:1605.06997, 2016).", "The measured bulk modulus is 52 GPa, by x-ray diffraction under pressure, on a powder (Tafti et al., arXiv:1607.03560, 2016).", "The measured slope of the bulk modulus with pressure is 5, by x-ray diffraction under pressure, on a powder (Tafti et al., arXiv:1607.03560, 2016).", "The measured pressure of the first change of structure is about 11 GPa, to a primitive tetragonal structure, by x-ray diffraction under pressure, on a powder (Tafti et al., arXiv:1607.03560, 2016).", "The measured resistivity is 49.5 μΩ cm, at 300 K, by electrical transport measurement, on a single crystal (Kumar et al., arXiv:1601.07494, 2016).", "Measured: Sommerfeld coefficient 0.475 mJ/(K²·mol of atoms) (NaCl type).", "Measured: band gap 0 eV (NaCl type, a metal, no gap).", "Measured: formation enthalpy -53 kcal/mol (NaCl type)."], "structure": {"cell": {"a": 6.626}, "sites": [["La", "4a", 0, 0, 0], ["Bi", "4b", 0.5, 0.5, 0.5]], "relaxed_in": "r²SCAN+rVV10", "before_relaxation": {"source": "a calculated one from the Materials Project", "space_group": "Fm-3m", "cell": {"a": 6.663}, "sites": [["La", "4a", 0, 0, 0], ["Bi", "4b", 0.5, 0.5, 0.5]]}}, "notes_on_the_results": {"notes": ["The relaxed crystal is itself among the listed phases, one from the Materials Project, and the Materials Project or the COD lists a sample in its space group.", "No lower state came from starting with parallel spins.", "It has no gap, as the valence and conduction bands overlap, by at least 0.24 eV.", "With spin–orbit coupling it has no gap, as the valence and conduction bands overlap by at least 0.56 eV. Without it there is none, as they overlap by at least 0.24 eV. The two overlaps come from different k-points, so a change in them needn't all be the coupling's."]}, "run_times": {"relaxation_and_ground_state": ["r²SCAN+rVV10 single point, 4 runs (2 atoms): from 2 s (9×9×9 k-mesh, light settings) to 15 s (9×9×9 k-mesh, spin-polarised, light settings) on 4 vCPUs (AMD EPYC), summing to 31 s.", "r²SCAN+rVV10 relaxation, 2 runs (2 atoms): 8 s (14×14×14 k-mesh, 2 steps) and 11 s (11×11×11 k-mesh, 5 steps) on 4 vCPUs (AMD EPYC).", "r²SCAN+rVV10 single point with band energies, 3 runs (2 atoms, 9×9×9 k-mesh): from 3 s (bands at 108 k-points) to 13 s (bands at 332 k-points) on 4 vCPUs, summing to 20 s.", "r²SCAN+rVV10 single point with density of states (2 atoms, 12×12×12 k-mesh): 3 s on 4 vCPUs (AMD EPYC).", "r²SCAN+rVV10+SOC single point with density of states (2 atoms, 12×12×12 k-mesh): 19 s on 4 vCPUs (AMD EPYC).", "r²SCAN+rVV10+SOC single point with band energies (2 atoms, 12×12×12 k-mesh, bands at 8 k-points): 22 s on 4 vCPUs (Intel Xeon 6975P-C).", "Together these used 7.6 vCPU-minutes."]}}